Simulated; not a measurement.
{"formula": "InAs", "space_group": "F-43m", "property": "point defect", "of": {"defect": "As on In's site"}, "method": {"name": "HSE06 supercell at one k-point, with the atoms relaxed from where r²SCAN+rVV10 left them after a search in PBEsol, and corrected for its size, with r²SCAN+rVV10's changes of energy in a larger supercell of 128 atoms", "program": "VASP 6.6.1, with our DFT code for the band gap and the permittivities, our DFT code for the step to the valence-band top, and pydefect 0.10.1 for the correction", "known_error": "This sort of defect wasn't checked systematically, but donors' levels deeper than 0.1 eV were 0.3 eV from measured ones on average, and anion vacancies' 0.5 eV; those tests had no larger supercell and no relaxation in the hybrid. Any check of this hybrid's levels against measurement, here or in the notes, used r²SCAN's step from the supercell's highest filled level to the valence-band top. None was repeated with the hybrid's own step, which is used here. That step is calculated in our DFT code, and is taken to be the same in VASP."}, "notes": ["Charges from +2 to −2 were calculated, in a supercell of 54 atoms whose images lie 12.9 Å apart. There, at one mean-value k-point, away from Γ, VASP relaxed 16 defect structures with PBEsol, and then, with r²SCAN+rVV10, the best at each charge that the defect held. A relaxation stops, often at its first step in the second functional, once it is predicted to gain under 4 meV more in the first or 8 meV in the second, and that gain is counted. One that runs out of steps may have up to 50 meV left. The size correction (after Kumagai and Oba) uses a static permittivity of 14.9, from our DFT code's perturbation theory with r²SCAN. That functional gives this crystal a direct gap of only 0.15 eV, so the permittivity is a rough one, from a coarse k-mesh that avoids the points of high symmetry.", "Only the nearest neighbours are listed, so longer bonds may be left out."], "caution": "Some of these results are doubtful; see the notes after them.", "structure": {"cell": {"a": 6.082}, "sites": [["In", "4a", 0, 0, 0], ["As", "4c", 0.25, 0.25, 0.25]], "relaxed_in": "r²SCAN+rVV10", "starting_structure": "a measured one from the Crystallography Open Database"}, "values": {"host_band_gap_eV": 0.43, "stable_charges": [2, 1, 0], "further_charges_may_be_stable": true, "transition_levels": [{"charges": "+2/+1", "above_valence_band_eV": 0.31, "below_conduction_band_eV": 0.12}, {"charges": "+1/0", "above_valence_band_eV": null, "below_conduction_band_eV": null}]}, "ground_state": {"method": "r²SCAN+rVV10", "program": "our DFT code", "energy_above_hull_meV_per_atom": 0, "magnetic_order": "none"}, "notes_on_the_results": {"notes": ["VASP then relaxed the perfect cell and five of the defect's structures in HSE06, on the same lattice but without dispersion forces. The perfect cell's atoms hardly moved. The valence-band top is the perfect cell's highest level, moved by HSE06's own step from its k-point to the true top, and the gap of 0.4 eV is HSE06's by our DFT code. The step from the perfect cell's highest filled level to the valence-band top is 0.16 eV, by two HSE06 runs in our DFT code on r²SCAN+rVV10's structures: the perfect supercell at its one k-point, and the crystal's own cell on a k-mesh. Having only one k-point shifts that level, usually downwards through the exact exchange, and counting the step from it cancels that error.", "With r²SCAN+rVV10, VASP also relaxed the states that are stable or nearly so in a larger supercell, of 128 atoms whose images lie 17.2 Å apart, and corrected them likewise. That changed their energies by −0.09 eV at +2, +0.02 eV at +1 and +0.12 eV at 0. HSE06 wasn't run in that cell, and its energies at those charges are given the same changes. A still larger cell might move a level by up to as much again, either way.", "As the Fermi level rises through the gap, the defect's charge goes from +2 to +1, then 0. (+2/+1) lies 0.31 eV above the valence-band top and 0.12 eV below the conduction-band bottom. (+1/0) isn't settled: at a charge of 0, a further electron may well be held like the one before it, but this method can't show by how much. It isn't known whether the defect can turn negative.", "Counting from the valence-band top, the study from r²SCAN+rVV10's energies, in the same gap, has (+2/+1) at 0.16 eV; (+1/0) not settled.", "At a charge of +2, it has 4 As at 2.51 Å, where In had 4 As at 2.63 Å. At a charge of +1, with one unpaired electron and 72% of the atoms' spin on five As, it has 4 As at 2.53 to 2.58 Å, where In had 4 As at 2.63 Å.", "The defect's own relaxation in HSE06 gained 0.01 eV at +2, 0.00 eV at +1, 0.00 eV at 0, 0.02 eV at −1 and 0.06 eV at −2.", "Not every starting structure settled in the search for a distortion that traps an electron at a charge of +2, so a lower state at a charge of +1 may have been missed.", "These further numbers aren't settled. By HSE06's own states, at +2, +1, 0, −1 and −2, (+1/0) lies 0.19 eV inside the conduction band.", "The remaining notes are on the crystal's structure and ground state.", "In r²SCAN+rVV10, a gap as narrow as this crystal's is often half the real one, or less."]}, "run_times": {"this_property": ["Our DFT code, r²SCAN single point, 2 runs (2 atoms): 2 s (6×6×6 k-mesh) and 6 s (9×9×9 k-mesh) on 4 vCPUs (AMD EPYC 9R45).", "Our DFT code, r²SCAN single point with band energies, 4 runs (2 atoms, 7×7×7 k-mesh): from 3 s (bands at 2 k-points) to 5 s (bands at 4 k-points) on 4 vCPUs, summing to 16 s.", "Our DFT code, HSE06 single point with band energies, 2 runs (2 atoms, 7×7×7 k-mesh): 5 s (bands at 1 k-point) and 17 s (bands at 2 k-points) on 16 vCPUs (AMD EPYC).", "Our DFT code, r²SCAN DFPT permittivity and Born charges with their ground state (2 atoms, 5×5×5 k-mesh): 16 s on 4 vCPUs (Intel Xeon Platinum 8488C).", "Our DFT code, r²SCAN DFPT Γ-point phonons with their ground state (2 atoms, 5×5×5 k-mesh): 31 s on 4 vCPUs (Intel Xeon Platinum 8259CL).", "pydefect, finite-size charge corrections, 27 runs: 2 to 3 s each on 4 vCPUs, summing to 61 s.", "Our DFT code, HSE06 single point of the perfect supercell for the step to the valence-band top (54 atoms, 1 k-point): 71 s on 16 vCPUs (Intel Xeon).", "Our DFT code, HSE06 single point with band edges for the step to the valence-band top (2 atoms, 392 k-points): 26 s on 16 vCPUs (Intel Xeon).", "Its runs, timed or not, include those on the perfect crystal, and the semilocal search for the defect's structures."]}}